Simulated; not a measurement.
{"formula": "PdAuF6", "space_group": "P2_1/c", "property": "effective masses", "method": {"name": "r²SCAN without spin–orbit coupling or phonons, as the bare bands' conductivity masses, averaged over each edge's carriers at 300 K", "program": "The DFT code and BoltzTraP2 26.3.1"}, "notes": ["The layers lie in the ab plane.", "A carrier's mass is the harmonic mean over directions.", "The distance to the next band is the least at one k-point, among the states within 0.1 eV of the edge.", "Spin–orbit coupling on its heavy atoms can change the masses markedly.", "The moments are held in their order, which a real crystal may have lost at 300 K. Another order, even of nearly the same energy, can halve or double a heavy mass.", "Values are capped at 50 mₑ. A heavier mass is only rough, and the interpolation's noise can make it far too light.", "Coordinates of k are in the reciprocal axes of the conventional cell.", "The remaining notes are on the crystal's structure and ground state.", "With spin–orbit coupling a gap in r²SCAN is usually too narrow, so it needn't be nearer the real one than the gap without.", "r²SCAN can choose the wrong magnetic order, or give one to a crystal that really has none."], "caution": "Some of these results are doubtful; see the notes after them.", "values": {"electron_mass_mₑ": 4.1, "electron_masses_by_direction_mₑ": {"along a": 2.7, "along b": 2.8, "normal to the ab plane": "over 50"}, "electron_mass_within_layers_mₑ": 2.7, "electron_density_of_states_mass_mₑ": 6.0, "effective_density_of_conduction_states_at_300_K_per_cm3": 3.7e+20, "conduction_bottom_at": "zone-boundary point k = (0, 0, 0.5)", "distance_to_the_next_conduction_band_of_its_spin_eV": 0.92, "hole_mass_mₑ": 1.8, "hole_masses_by_direction_mₑ": {"along a": 0.76, "along b": 2.5, "normal to the ab plane": "over 50"}, "hole_mass_within_layers_mₑ": 1.2, "hole_density_of_states_mass_mₑ": 3.5, "effective_density_of_valence_states_at_300_K_per_cm3": 1.7e+20, "valence_top_at": "zone-boundary point k = (0.5, 0, −1)", "distance_to_the_next_valence_band_of_its_spin_eV": 0.24}, "structure": {"cell": {"a": 5.004, "b": 5.405, "c": 10.248, "beta": 125.36}, "sites": [["Pd", "2a", 0, 0, 0], ["Au", "2d", 0.5, 0, 0.5], ["F", "4e", 0.0678, 0.0529, 0.2017], ["F", "4e", 0.2451, 0.692, 0.0773], ["F", "4e", 0.4054, 0.176, 0.078]], "relaxed_in": "r²SCAN", "starting_structure": "a calculated one from the Alexandria database"}, "ground_state": {"method": "r²SCAN", "program": "dft", "energy_above_hull_meV_per_atom": 60, "magnetic_order": "antiferromagnetic"}, "notes_on_the_results": {"notes": ["Electrons, whose edge lies at the zone-boundary point k = (0, 0, 0.5): 2.67 mₑ along a, 2.77 along b and 1100 normal to the ab plane, with a harmonic mean of 4.07. Within the layers the mass runs from 2.67 mₑ along a to 2.77 along b, with a harmonic mean of 2.72. Their density-of-states mass, with all bands and valleys, is 6.03 mₑ. At the edge's own wavevector, the next band of its spin lies 1.20 eV higher. Among the states within 0.1 eV of the edge, that vertical distance falls to about 0.92 eV.", "Holes, whose edge lies at the zone-boundary point k = (0.5, 0, −1): 0.76 mₑ along a, 2.55 along b and 190 normal to the ab plane, with a harmonic mean of 1.75. Within the layers the mass runs from 0.76 mₑ along a to 2.55 along b, with a harmonic mean of 1.17. Their density-of-states mass, with all bands and valleys, is 3.51 mₑ. At the edge's own wavevector, the next band of its spin lies 0.38 eV lower. Among the states within 0.1 eV of the edge, that vertical distance falls to about 0.24 eV.", "HSE06 puts the conduction bottom at Γ, so the electrons' masses may differ from these.", "The gap of these bands, 0.55 eV, is well under HSE06's, 1.72, so their edges may be other states than the real ones, or have other shapes.", "The remaining notes are on the crystal's structure and ground state.", "Another structure of this formula, one built by analogy with a form of AgPdF₆, in space group P-1, lies 6 meV per atom below the crystal.", "Without a U, the gap in r²SCAN of a compound with moments on an open d shell can be several times too narrow."], "on_the_method": {"known_error": "We have no test on magnets or on bands as narrow as its electrons', whose masses depend strongly on the functional, and whose real carriers often hop as small polarons."}}, "run_times": {"this_property": ["r²SCAN single point with band energies, 6 runs (16 atoms, 180 k-points, spin-polarised): from 18 s (bands at 1 k-point) to 41 s (bands at 320 k-points) on 16 vCPUs (AMD EPYC), summing to 3.3 min.", "BoltzTraP2, band interpolation and Boltzmann transport (16 atoms, 10 bands, 641 irreducible k-points): 8 s on 4 vCPUs (Intel Xeon).", "Together these used 53 vCPU-minutes."]}}